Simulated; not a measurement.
{"formula": "Y6AsP3S2", "space_group": "C2/m", "property": "orbital make-up of the electronic states", "method": {"name": "r²SCAN, with Löwdin's projections of the states", "program": "our DFT code", "known_error": "In our tests on 61 crystals, our DFT code and VASP agreed within 0.05 eV on a centre and 1 point on a share nine times in ten, but another choice of orbitals often changes a share by 10 to 60% of itself, and typically moves a centre by 0.1 eV, or by 0.3 for an early metal's d and 0.7 for a metal's p."}, "notes": ["Our DFT code projects the states on free atoms' orbitals, made orthogonal by Löwdin's method, and our own script averages over energy, so counts and shares are approximate.", "A shell's centre is the mean energy of the middle 80% of its filled states, over all its element's atoms, and its marks are the means around their 10% and 90% points. Its count includes its share of the bonds, so a formally empty shell has one too.", "Energies are from the Fermi level, and states are counted down to −17 eV. A shell may have gaps between its marks, so its centre is a mean and needn't be a level. Weight in a distant band can pull a mark far out, and the centre too.", "Densities of states are of both spins, and are converged to about 5%, except beside narrow peaks and in dips. Those at the Fermi level are averaged over about 0.1 eV, so beside a steep edge they take in its tail.", "The rest of the states lies in shells that aren't named, such as most elements' outer s, or in no orbital, as between the atoms. Most metals' empty p shells aren't projected on, so their neighbours' counts and shares take in part of that weight.", "The d shell of Y is wide enough to take in part of the neighbours' states, so its weight in the filled states and at the Fermi level can be too high."], "values": {"filled_shells": {"Y 4d": {"electrons_per_atom": 2.0, "centre_eV": null, "lower_mark_eV": null, "upper_mark_eV": -0.9}, "As 4s": {"electrons_per_atom": 1.5, "centre_eV": -11.14, "lower_mark_eV": -11.5, "upper_mark_eV": -10.3}, "As 4p": {"electrons_per_atom": 4.0, "centre_eV": -2.98, "lower_mark_eV": -4.4, "upper_mark_eV": -2.0}, "P 3p": {"electrons_per_atom": 4.0, "centre_eV": -3.23, "lower_mark_eV": -4.5, "upper_mark_eV": -2.3}, "S 3p": {"electrons_per_atom": 4.7, "centre_eV": -5.0, "lower_mark_eV": -5.8, "upper_mark_eV": -3.6}}, "states_at_the_fermi_level_per_eV_per_atom": 0.25, "mean_states_per_eV_per_atom_in_ranges_from_the_fermi_level": {"−1.5 to 0 eV": 0.12, "−0.3 to 0 eV": 0.23, "0 to 0.3 eV": 0.28, "0 to 1.5 eV": 0.41}, "shares_at_the_fermi_level_percent": {"Y 4d": 81, "P 3p": 7, "S 3p": 4, "As 4p": 3, "the rest": 6}, "states_at_the_fermi_level_per_eV_per_atom_of_its_element": {"Y 4d": 0.4, "As 4s": 0.002, "As 4p": 0.081, "P 3p": 0.066, "S 3p": 0.057}}, "structure": {"cell": {"a": 17.447, "b": 3.999, "c": 8.008, "beta": 103.37}, "sites": [["Y", "4i", 0.1645, 0, 0.5883], ["Y", "4i", 0.1683, 0, 0.0783], ["Y", "4i", 0.4986, 0, 0.2537], ["As", "2a", 0, 0, 0], ["P", "2c", 0, 0, 0.5], ["P", "4i", 0.3326, 0, 0.168], ["S", "4i", 0.3318, 0, 0.6637]], "relaxed_in": "r²SCAN", "starting_structure": "a calculated one from the Alexandria database"}, "ground_state": {"method": "r²SCAN", "program": "our DFT code", "energy_above_hull_meV_per_atom": 6, "magnetic_order": "none"}, "notes_on_the_results": {"notes": ["Part of Y 4d lies far down, among the s bands, which pull its lower mark down to −9.9 eV, and can pull its centre too, which comes out at −3.85 eV, so neither is given as a value.", "Within 1.5 eV of the Fermi level the density of states, per eV and atom and averaged over about 0.1 eV, is highest (0.62) at the upper end of that range. Within 1.5 eV of the Fermi level it is lowest (0.038) at −1.30 eV."]}, "run_times": {"this_property": ["Our DFT code, r²SCAN single point with density of states (12 atoms, 405 k-points, 2,601-point k-mesh for the density of states): 77 s on 16 vCPUs (AMD EPYC)."]}}